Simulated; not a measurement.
{"formula": "BaEr2O4", "space_group": "Pnma", "property": "band gap under pressure", "method": {"name": "r²SCAN, from cells of slightly less and more volume with the shape and atoms relaxed, at 0 K", "program": "our DFT code", "known_error": "In our tests of r²SCAN on nine mostly stiff crystals without moments, the gap's dE/d ln V was on average 1.0 eV from the measured one and its dE/dP 7 meV per GPa, though a soft crystal's error per GPa can be many times that; none of those tests used our PAW files with 4f in the core."}, "notes": ["With 4f held in the core, the band edges are those of the other electrons, and the real crystal may have a 4f level between them.", "The remaining notes are on the crystal's structure and ground state.", "Er is calculated as trivalent, with its 4f electrons held in the core, so their moment and levels are left out. Its PAW file is pslibrary's, regenerated with an added f projector that was set by agreement with VASP.", "The gap in r²SCAN is usually too narrow, but the 4f levels that are left out, above all Pr's and Tb's, can really lie inside a wide gap, and make the real one narrower still."], "caution": "Some of these results are doubtful; see the notes after them.", "structure": {"cell": {"a": 10.34, "b": 3.412, "c": 12.002}, "sites": [["Ba", "4c", 0.2467, 0.25, 0.1495], ["Er", "4c", 0.073, 0.25, 0.3892], ["Er", "4c", 0.078, 0.25, 0.8916], ["O", "4c", 0.0698, 0.25, 0.574], ["O", "4c", 0.2906, 0.25, 0.8437], ["O", "4c", 0.3857, 0.25, 0.5179], ["O", "4c", 0.4811, 0.25, 0.2828]], "relaxed_in": "r²SCAN", "starting_structure": "a calculated one from the Materials Project"}, "values": {"gap_slope_with_pressure_meV_per_GPa": 3.3, "gap_slope_with_log_volume_eV": -0.44, "least_direct_gap_slope_with_log_volume_eV": -0.44, "hydrostatic_bulk_modulus_GPa": 132}, "ground_state": {"method": "r²SCAN", "program": "our DFT code", "energy_above_hull_meV_per_atom": 0, "band_gap_eV": 3.83, "magnetic_order_without_4f_moments": "none"}, "notes_on_the_results": {"notes": ["With 2% less and more volume (steps of 0.02 in ln V), and the shape and atoms relaxed, the pressure changes by +2.76 and −2.54 GPa, which is a bulk modulus of 132 GPa. Each 1% of volume changes a by 0.40%, b by 0.26% and c by 0.33%.", "The r²SCAN gap changes by +7 meV when squeezed and by −10 meV when stretched, so dE/d ln V is −0.44 eV and dE/dP is 3.3 meV per GPa.", "The gap stays direct, so the least direct gap has nearly the same slope.", "A slope of under 1 eV in the volume is within the method's error, so even its sign is unsure.", "The remaining notes are on the crystal's structure and ground state.", "Learned potentials relaxed some other structures of this formula and put them higher, and DFT didn't calculate them, so one may still be lower."]}, "run_times": {"this_property": ["Our DFT code, r²SCAN relaxation in a fixed cell, 6 runs (28 atoms, 108 k-points): from 22 s (3 steps) to 40 s (5 steps) on 16 vCPUs (AMD EPYC), summing to 2.9 min.", "Our DFT code, r²SCAN single point with band energies, 3 runs (28 atoms, 24 k-points, bands at 36 k-points): 12 to 15 s each on 16 vCPUs (AMD EPYC), summing to 41 s.", "Together these used 57 vCPU-minutes."]}}